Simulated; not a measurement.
{"formula": "GaF3", "space_group": "R-3c", "property": "relaxed structure and ground state", "method": {"name": "LAK", "program": "VASP 6.6.1", "in_general": "The crystal is relaxed with density functional theory in VASP, a plane-wave PAW code, using LAK, a meta-GGA functional, with spin. DFT starts from a learned potential's guess (PET-MAD or PET-OMat) where that lies near the starting structure, and from the starting structure too where the guess goes far. A few collinear magnetic orders are tried wherever a moment survives, and the relaxation keeps the starting symmetry unless such an order lowers it. All this is at 0 K, for perfectly ordered crystals, without zero-point energy, spin–orbit coupling, a Hubbard U or long-range dispersion forces. VASP gives the energies, forces and stresses, and our own optimiser moves the atoms and the cell, with the stress corrected for the finite cutoff."}, "structure": {"cell": {"a": 4.926, "c": 13.198}, "sites": [["Ga", "6b", 0, 0, 0], ["F", "18e", 0.3732, 0, 0.25]], "relaxed_in": "LAK", "starting_structure": "a measured one from the Crystallography Open Database", "before_relaxation": {"space_group": "R-3c", "cell": {"a": 5.012, "c": 12.99}, "sites": [["Ga", "6b", 0, 0, 0], ["F", "18e", 0.3924, 0, 0.25]]}}, "values": {"volume_Å3_per_atom": 11.55, "density_g_per_cm3": 4.55, "formation_energy_eV_per_atom": -3.031, "band_gap_eV": 6.16, "least_direct_gap_eV": 6.19, "magnetic_order": "none"}, "measured": ["Measured at an unlisted temperature: a = 5.012 Å and c = 12.990 Å (Zeitschrift für Kristallographie - New Crystal Structures 216, 18, 2001; COD 8100893). The relaxed volume is 1.9% smaller. In the measured cell, the relaxed fractional coordinates put every atom within 0.10 Å of its measured place."], "notes_on_the_results": {"notes": ["Relaxed GaF₃: space group R-3c, 8 atoms in the primitive cell, 11.55 Å³ per atom, 4.55 g/cm³", "Neighbours: Ga has 6 F at 1.90 Å [GaF₆ octahedron]. F has 2 Ga at 1.90 Å (142° apart). The shortest Ga–Ga distance is 3.60 Å.", "Formation energy: −3.031 eV per atom, from α-Ga (space group Cmce) and F₂ molecules.", "Magnetism: no moments survive from a start with parallel spins.", "Band gap (LAK): 6.16 eV, indirect, from a point near k = (0.15, 0.11, 0.04) to Γ. The least direct gap is 6.19 eV, at Γ. Here k is in the reciprocal axes of the conventional cell."]}, "run_times": {"this_calculation": ["VASP, LAK single point, 2 runs (8 atoms): 69 s (4×4×4 k-mesh, spin-polarised, light settings) and 1.7 min (6×6×6 k-mesh) on 4 vCPUs (Intel Xeon).", "The learned potential PET-OMat, finite-difference Hessian to precondition DFT's relaxation (8 atoms): 11 s on 4 vCPUs (AMD EPYC).", "VASP, LAK relaxation (8 atoms, 4×4×4 k-mesh, 3 steps): 2.1 min on 4 vCPUs (Intel Xeon).", "VASP, LAK single point with band energies (8 atoms, 100 k-points, bands at 113 k-points): 3.6 min on 4 vCPUs (Intel Xeon).", "Together these used 35 vCPU-minutes."]}}